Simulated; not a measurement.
{"formula": "ScHf3Ir2", "space_group": "Pmc2_1", "property": "plasma frequency and Fermi velocity", "method": {"name": "r²SCAN", "program": "The DFT code and BoltzTraP2 26.3.1", "known_error": "In our tests on 28 metals, its plasma frequencies missed the measured ones by 13% in the median and were mostly too high, most of all in the magnets Fe and FeSn, at 1.7 and 2.6 times the measured."}, "notes": ["BoltzTraP2 interpolated the bands from 380 irreducible k-points. The sums over the Fermi surface are at 300 K, without spin–orbit coupling. The plasma frequency is Drude's, unscreened. All electrons are taken to have one mean free path λ, which isn't calculated. Correlations that make electrons heavier are left out."], "values": {"plasma_frequency_eV": 2.66, "rms_fermi_velocity_1e5_m_per_s": 2.6, "resistivity_times_mean_free_path_1e-16_ohm_m2": 20.1, "lowest_plasma_frequency_eV": 2.09, "highest_plasma_frequency_eV": 3.41, "resistivity_times_mean_free_path_along_best_axis_1e-16_ohm_m2": 12.6, "resistivity_times_mean_free_path_along_worst_axis_1e-16_ohm_m2": 28.6}, "structure": {"cell": {"a": 4.5, "b": 8.074, "c": 6.591}, "sites": [["Sc", "2a", 0, 0.0744, 0], ["Hf", "2a", 0, 0.3283, 0.3639], ["Hf", "2b", 0.5, 0.1684, 0.6601], ["Hf", "2b", 0.5, 0.4251, 0.0195], ["Ir", "2a", 0, 0.3421, 0.7654], ["Ir", "2b", 0.5, 0.1648, 0.2607]], "relaxed_in": "r²SCAN", "starting_structure": "a calculated one from the Alexandria database"}, "ground_state": {"method": "r²SCAN", "program": "dft", "energy_above_hull_meV_per_atom": 0, "magnetic_order": "none"}, "notes_on_the_results": {"notes": ["The plasma frequency is 3.41 eV along a, 2.29 along b and 2.09 along c, with a root mean square of 2.66. On their own k-mesh, these sums have 0.80 states per eV and atom at the Fermi level.", "The resistivity times λ is 12.6 × 10⁻¹⁶ Ω m² along a, 28.3 along b and 28.6 along c, with a harmonic mean of 20.1."]}, "run_times": {"this_property": ["r²SCAN single point with band energies, 5 runs (12 atoms, 200 k-points): from 24 s (bands at 60 k-points) to 59 s (bands at 320 k-points) on 16 vCPUs (AMD EPYC), summing to 3.9 min.", "BoltzTraP2, band interpolation and Boltzmann transport, 3 runs (12 atoms, 8 bands): from 3 s (156 irreducible k-points) to 4 s (380 irreducible k-points) on 4 vCPUs (AMD EPYC), summing to 11 s.", "Together these used 63 vCPU-minutes."]}}